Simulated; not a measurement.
{"formula": "PdPS", "space_group": "Pbcn", "property": "point defect", "of": {"defect": "S vacancy"}, "method": {"name": "DD-RSH-CAM supercell at one k-point, with the atoms held where r²SCAN+rVV10 left them after a search in PBEsol, and corrected for its size", "program": "VASP 6.6.1, with our DFT code for the band gap and the permittivities, and pydefect 0.10.1 for the correction", "known_error": "Seven anion vacancies' levels were 0.2 eV from measured ones on average."}, "notes": ["Charges from +2 to −2 were calculated, in a supercell of 96 atoms whose images lie 11.4 Å apart. There, at one mean-value k-point, away from Γ, VASP relaxed 13 defect structures with PBEsol, and then, with r²SCAN+rVV10, the best at each charge that the defect held. A relaxation stops, often at its first step in the second functional, once it is predicted to gain under 4 meV more in the first or 8 meV in the second, and that gain is counted. One that runs out of steps may have up to 50 meV left. The size correction (after Kumagai and Oba) uses a static permittivity taken as 8.4 to 15.9 by axis. In our DFT code's perturbation theory with r²SCAN a polar vibration is too near zero in frequency to fix the permittivity, and that vibration is taken as real and very soft.", "VASP then ran DD-RSH-CAM on three of the defect's structures and on the perfect cell, with the atoms held. Those are the states that were stable in r²SCAN or might become so, and the hybrid hasn't tested any other charge. The valence-band top is the perfect cell's highest level, moved by r²SCAN's step from its k-point to the true top, and the gap of 1.9 eV is DD-RSH-CAM's by our DFT code. DD-RSH-CAM's share of exact exchange falls from 100% at short range to 8% at long range, which is the inverse of the crystal's electronic permittivity, and is half way between at 0.4 Å. Where a band edge is made of d levels whose shell isn't full, DD-RSH-CAM's gap can be far too wide: by 1 to 3 eV in the monoxides from MnO to NiO (Liu et al., 2020, J. Phys.: Condens. Matter 32, 015502). In our tests it is 0.7 eV too wide in TiO₂, whose shell is empty, and in LiCoO₂, whose cobalt has no moment, it is 6.5 eV where HSE06 gives 4.2."], "caution": "Some of these results are doubtful; see the notes after them.", "values": {"host_band_gap_eV": 1.88, "stable_charges": null, "transition_levels": [{"charges": "0/-1", "above_valence_band_eV": null, "below_conduction_band_eV": null}]}, "structure": {"cell": {"a": 13.397, "b": 5.686, "c": 5.705}, "sites": [["Pd", "8d", 0.1128, 0.2468, 0.1588], ["P", "8d", 0.0815, 0.1305, 0.7811], ["S", "8d", 0.1525, 0.364, 0.5455]], "relaxed_in": "r²SCAN+rVV10", "starting_structure": "a calculated one from the Materials Project"}, "ground_state": {"method": "r²SCAN+rVV10", "program": "our DFT code", "energy_above_hull_meV_per_atom": 0, "magnetic_order": "none"}, "notes_on_the_results": {"notes": ["A carrier is widely spread in the hybrid. In so small a cell its exchange with itself and the size correction then make its level too deep, so that isn't settled.", "As the Fermi level rises through the gap, the defect's charge seems to go from 0 to −1. (0/−1) isn't settled, and came out 1.51 eV above the valence-band top and 0.37 eV below the conduction-band bottom. No positive state was found to be stable in the gap.", "Counting from the valence-band top, the study from r²SCAN+rVV10's energies, in HSE06's gap of 1.8 eV, has no level in the gap.", "At a charge of 0, its nearest P (at first 2.12 Å away) moves about 0.35 Å inwards, and its 2 nearest Pd (at first 2.37 Å away) move by under 0.05 Å on average. At a charge of −1, with one unpaired electron and 43% of the atoms' spin on two Pd, its nearest P (at first 2.12 Å away) moves about 0.3 Å inwards, and its 2 nearest Pd (at first 2.37 Å away) move by under 0.05 Å on average.", "At a charge of −1 a carrier has a wide orbital, which in so small a cell gains up to 0.13 eV too much by exchange with itself, so it may be bound that much less.", "The remaining notes are on the crystal's structure and ground state.", "Learned potentials relaxed some other structures of this formula and put them higher, and DFT didn't calculate them, so one may still be lower.", "At its size, the gap in r²SCAN+rVV10 is typically 20 to 40% too narrow, by our tests, and can be under half the real one."]}, "run_times": {"this_property": ["Our DFT code, r²SCAN DFPT permittivity and Born charges with their ground state (24 atoms, 60 k-points, further k-points of its own for the field's response): 7.1 min on 4 vCPUs (Intel Xeon Platinum 8375C).", "Our DFT code, RPA@r²SCAN dielectric matrix at one q-point with its ground state (24 atoms, 2 k-points, 1,813 empty bands, 150 eV screening cutoff): 69 s on 16 vCPUs (AMD EPYC).", "Our DFT code, DD-RSH-CAM single point (24 atoms, 36 k-points): 2.6 min on 32 vCPUs (AMD EPYC).", "Our DFT code, DD-RSH-CAM's screened stand-in single point with band energies (24 atoms, 36 k-points, bands at 3 k-points): 3.3 min on 32 vCPUs (AMD EPYC).", "Our DFT code, r²SCAN single point (24 atoms, 24 k-points): 19 s on 4 vCPUs (Intel Xeon 6975P-C).", "Our DFT code, r²SCAN single point (24 atoms, 100 k-points): 8 s on 16 vCPUs (AMD EPYC).", "Our DFT code, r²SCAN single point with band energies, 2 runs (24 atoms): 10 s (75 k-points, bands at 4 k-points) and 24 s (24 k-points, bands at 73 k-points) on 16 vCPUs.", "Our DFT code, r²SCAN single point with band energies, 3 runs (24 atoms, 24 k-points): from 17 s (bands at 31 k-points) to 67 s (bands at 41 k-points) on 4 vCPUs, summing to 1.9 min.", "Our DFT code, HSE06 single point with band energies (24 atoms, 36 k-points, bands at 4 k-points): 3.2 min on 32 vCPUs (AMD EPYC).", "Our DFT code, r²SCAN DFPT Γ-point phonons, permittivity and Born charges with their ground state (24 atoms, 60 k-points, further k-points of its own for the field's response): 2.9 min on 16 vCPUs (AMD EPYC).", "pydefect, finite-size charge corrections, 14 runs: 2 to 5 s each on 4 vCPUs, summing to 35 s.", "Its runs, timed or not, include those on the perfect crystal, and the semilocal search for the defect's structures."]}}